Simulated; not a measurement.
{"material": "amorphous SiO₂/largely crystalline HfO₂ with an oxide layer of 75% Bi and 25% La", "family": "dipole layers between amorphous silica and largely crystalline hafnia", "design": {"dopant": "La", "codopant": "Bi", "share": 75}, "added_cations_1e14_per_cm2": {"Bi": 5.44, "La": 1.81}, "method": "Learned potentials made this structure. NEP89 quenched the two films, and PET-MAD relaxed them, and then, with every mass set to 25 u, melted the middle of the stack at 5000 K, held it at 3200 K for 4.5 ps, cooled it to 1400 K in 9 ps and then to 100 K, and relaxed it. r²SCAN at 500 eV (PAW, Γ point, dipole correction) then relaxed it for up to 12 steps, towards 0.12 eV/Å. Atoms tagged 0 stayed where the potentials put them, and those tagged 2 moved as one body. The undoped stacks' and crystalline oxides' values were calculated beforehand in the DFT code, with the same PAW files. A threshold shift is the vacuum step of a blank, which is the same stack with a layer of HfO₂, less this stack's.", "check_against_measurements": "This method missed its check: for six elements, differences between mean shifts were 0.32 V off, where 0.25 was allowed and predicting no change gives 0.44. That supports a large change's direction, and not its size. The other quantities are unchecked. No measured shift was compared for Bi.", "limits": "There is no silicon channel, gate metal or fixed charge, and the layer was put at the interface by hand. The potentials have no explicit long-range electrostatics. PET-MAD's energies favour large dipoles more than r²SCAN's do, so it probably exaggerates differences between layers. The slab's free faces can set its gap. The melt's height is fixed by an assumed volume for each oxide, which the added thickness mostly repeats.", "note": "This is one small glass. Its step scatters from glass to glass by 0.6 to 1.2 V, depending on the layer, so only the mean of many is a prediction. A state's shares are as the DFT code divides it among the atoms, and another division would give other shares.", "zero_of_the_shifts": "The blank only adds HfO₂ to HfO₂, which should shift nothing, yet its vacuum step lies 0.26 ± 0.05 V from that of the stack with no layer, for an unknown cause. So the zero of these shifts is unsure by about that much, and those from the blank were mostly more negative than the measured ones.", "threshold_shift_of_all_cells_V": {"mean": -0.705, "standard_error": 0.06, "cells": 126, "mean_from_the_stack_with_no_layer": -0.448}, "r2SCAN": {"vacuum_step_hafnia_less_silica_eV": -1.254, "slab_gap_eV": 3.802, "highest_filled_state_shares": {"O": 0.84, "Si": 0.02, "Hf": 0.01, "Bi": 0.13, "La": 0.01}, "lowest_empty_state_shares": {"O": 0.47, "Si": 0.01, "Hf": 0.03, "Bi": 0.47, "La": 0.02}, "threshold_shift_V": -0.368, "largest_force_left_eV_per_angstrom": 0.711, "dopants": {"Bi": {"effective_coordination_number": 3.49, "oxygen_bond_angstrom": 2.17, "share_of_its_oxygens_on_Si": 0.47, "share_of_its_oxygens_on_Hf": 0.47}, "La": {"effective_coordination_number": 6.07, "oxygen_bond_angstrom": 2.461, "share_of_its_oxygens_on_Si": 0.5, "share_of_its_oxygens_on_Hf": 0.42}}, "Si_O_Si_bridges": 42, "oxygens_on_one_Si": 12, "O_O_bonds": 0}, "structure_from_the_learned_potentials": {"cell_angstrom": [10.5, 10.5, 29.0], "elements": "O Si O Si O O O Si Si Si Si O O O O O O O Si O O O O O O O O Si Si O O O Si Si Si Si O O O O O Si O Si Si O O Si O O O Si Si Si O O Si O O O O O O O O O O Si Si O O Si O O O O Hf O Hf O Hf O O O O O O O Hf O O O O Hf O Hf Hf Hf Hf Hf O O O O O O O O Hf Hf O O O O O O O O Hf Hf O O Hf O Hf O O Hf O Hf O Hf O O Hf O Hf O Hf Hf O Hf O O Bi Bi O O La O O O O Bi O O O O La Bi O Bi Bi O", "tags": "11100011011101111000110011011101001011001111000111100000000100000100000112211211111112122112122122112222121111211122211212222222211211212212112211111111111111111111", "positions_angstrom": [[8.168, 3.981, 11.588], [4.457, 9.313, 13.908], [6.697, 2.65, 9.849], [8.991, 2.382, 6.35], [5.299, 9.043, 7.249], [9.316, 6.219, 5.264], [3.657, 9.597, 12.49], [8.95, 9.946, 10.827], [4.609, 7.704, 7.832], [1.729, 3.286, 11.008], [6.801, 4.035, 10.705], [2.095, 9.906, 10.332], [9.418, 9.768, 7.612], [9.742, 10.345, 12.214], [7.018, 5.346, 9.717], [2.181, 4.012, 12.36], [4.05, 5.431, 9.66], [3.86, 3.095, 8.137], [1.38, 1.75, 6.709], [6.755, 5.609, 5.257], [3.545, 8.168, 14.642], [4.631, 7.898, 9.414], [10.026, 8.776, 5.263], [5.055, 3.831, 5.998], [5.541, 4.154, 11.719], [8.637, 0.814, 9.988], [8.08, 2.36, 7.704], [4.221, 6.803, 10.523], [9.662, 4.536, 11.228], [10.154, 5.46, 12.439], [10.437, 7.407, 7.462], [7.597, 9.175, 11.228], [5.292, 5.45, 5.93], [2.692, 6.386, 6.281], [2.57, 0.764, 9.472], [8.342, 5.941, 8.89], [5.308, 6.85, 11.683], [9.575, 5.435, 9.83], [0.071, 2.704, 6.622], [8.96, 0.892, 5.646], [1.912, 4.134, 9.639], [2.449, 8.953, 11.604], [0.082, 3.187, 11.069], [0.081, 9.607, 13.412], [9.948, 10.167, 6.113], [8.339, 5.241, 7.449], [8.464, 3.611, 5.431], [7.539, 1.53, 9.012], [1.162, 8.615, 12.621], [2.809, 7.378, 11.202], [4.006, 5.373, 13.851], [4.161, 2.634, 6.615], [5.199, 0.071, 7.764], [8.218, 5.172, 5.83], [0.951, 0.298, 6.111], [2.693, 2.35, 5.944], [10.4, 7.28, 5.831], [2.547, 5.174, 7.374], [3.906, 0.121, 8.743], [9.962, 8.96, 9.946], [8.208, 7.57, 8.731], [5.4, 6.366, 7.297], [3.919, 6.022, 5.247], [6.625, 0.3, 8.472], [1.715, 1.569, 8.272], [2.514, 1.862, 10.69], [4.995, 1.237, 6.638], [9.597, 8.398, 8.462], [3.162, 4.442, 8.702], [3.12, 7.67, 7.175], [1.366, 6.71, 5.429], [5.23, 4.357, 13.335], [2.792, 7.748, 17.944], [1.99, 9.649, 23.749], [1.991, 6.151, 23.753], [8.253, 2.711, 19.877], [4.126, 4.406, 19.562], [1.989, 2.648, 23.749], [6.898, 9.658, 18.382], [0.007, 7.721, 17.711], [4.286, 0.853, 19.686], [9.803, 6.198, 15.278], [2.993, 6.129, 19.776], [5.501, 6.127, 20.047], [4.674, 0.136, 14.844], [4.395, 4.401, 21.74], [7.945, 0.954, 18.187], [9.645, 4.407, 21.738], [3.141, 7.9, 23.325], [3.07, 9.778, 19.463], [0.351, 9.481, 19.921], [9.649, 7.899, 21.74], [5.545, 7.892, 18.121], [3.138, 0.899, 23.322], [6.916, 0.902, 21.936], [1.603, 6.084, 18.135], [0.555, 9.649, 22.22], [5.806, 6.151, 22.224], [4.135, 7.869, 19.559], [9.465, 7.864, 19.636], [9.642, 0.906, 21.737], [1.67, 4.401, 21.935], [9.682, 9.653, 23.688], [9.68, 2.653, 23.689], [8.24, 6.101, 19.822], [9.683, 6.151, 23.695], [9.281, 2.079, 15.232], [0.309, 6.195, 19.962], [8.96, 7.732, 16.171], [9.397, 4.41, 19.596], [6.92, 4.402, 21.934], [0.175, 4.42, 17.98], [0.298, 2.768, 20.081], [5.415, 0.837, 18.052], [4.392, 0.9, 21.739], [7.242, 6.15, 23.752], [4.432, 9.652, 23.697], [8.314, 9.657, 19.877], [6.807, 2.644, 18.369], [8.387, 0.901, 23.321], [3.011, 2.378, 19.395], [4.432, 6.148, 23.693], [8.392, 7.9, 23.323], [1.675, 7.9, 21.933], [3.138, 4.398, 23.323], [7.239, 2.653, 23.75], [6.922, 7.899, 21.935], [5.802, 2.652, 22.223], [7.241, 9.649, 23.75], [9.386, 0.957, 19.636], [2.093, 6.033, 15.958], [5.803, 9.65, 22.224], [0.268, 1.054, 18.196], [5.569, 9.631, 20.094], [0.552, 2.651, 22.22], [1.834, 2.187, 16.302], [8.39, 4.401, 23.323], [1.666, 0.9, 21.933], [1.392, 2.788, 18.21], [0.554, 6.152, 22.224], [5.53, 2.662, 20.05], [6.818, 6.146, 18.343], [4.397, 7.906, 21.742], [4.429, 2.65, 23.692], [0.761, 2.203, 14.504], [4.131, 6.486, 15.75], [9.593, 8.862, 14.456], [7.993, 4.322, 17.938], [8.283, 4.477, 15.401], [7.67, 9.582, 16.361], [7.368, 6.452, 16.332], [5.996, 8.812, 13.695], [2.745, 4.407, 18.029], [7.61, 0.662, 14.992], [0.998, 0.175, 14.214], [4.884, 2.856, 13.869], [6.65, 2.298, 16.162], [8.063, 7.914, 18.161], [1.545, 6.026, 13.506], [4.464, 2.034, 15.719], [6.567, 4.952, 14.019], [7.092, 7.538, 12.467], [1.474, 9.582, 17.993], [5.485, 4.427, 18.062]]}, "structure_after_r2SCAN": {"cell_angstrom": [10.5, 10.5, 29.0], "elements": "O Si O Si O O O Si Si Si Si O O O O O O O Si O O O O O O O O Si Si O O O Si Si Si Si O O O O O Si O Si Si O O Si O O O Si Si Si O O Si O O O O O O O O O O Si Si O O Si O O O O Hf O Hf O Hf O O O O O O O Hf O O O O Hf O Hf Hf Hf Hf Hf O O O O O O O O Hf Hf O O O O O O O O Hf Hf O O Hf O Hf O O Hf O Hf O Hf O O Hf O Hf O Hf Hf O Hf O O Bi Bi O O La O O O O Bi O O O O La Bi O Bi Bi O", "tags": "11100011011101111000110011011101001011001111000111100000000100000100000112211211111112122112122122112222121111211122211212222222211211212212112211111111111111111111", "positions_angstrom": [[8.094, 3.826, 11.472], [4.349, 9.432, 13.666], [6.604, 2.61, 9.738], [8.991, 2.382, 6.35], [5.299, 9.043, 7.249], [9.316, 6.219, 5.264], [3.62, 9.659, 12.194], [9.004, 10.017, 10.759], [4.609, 7.704, 7.832], [1.656, 3.165, 10.952], [6.75, 3.992, 10.564], [2.022, 9.789, 10.113], [9.418, 9.768, 7.612], [9.92, 10.41, 12.078], [7.012, 5.321, 9.644], [2.009, 3.757, 12.407], [4.109, 5.425, 9.585], [3.86, 3.095, 8.137], [1.38, 1.75, 6.709], [6.755, 5.609, 5.257], [3.528, 8.15, 14.283], [4.7, 7.91, 9.399], [10.026, 8.776, 5.263], [5.055, 3.831, 5.998], [5.458, 4.12, 11.498], [8.684, 0.878, 9.93], [8.08, 2.36, 7.704], [4.333, 6.768, 10.473], [9.591, 4.384, 11.167], [10.05, 5.126, 12.506], [10.437, 7.407, 7.462], [7.645, 9.317, 11.23], [5.292, 5.45, 5.93], [2.692, 6.386, 6.281], [2.541, 0.701, 9.419], [8.342, 5.941, 8.89], [5.423, 6.842, 11.612], [9.552, 5.418, 9.862], [0.071, 2.704, 6.622], [8.96, 0.892, 5.646], [1.959, 4.133, 9.694], [2.475, 8.861, 11.364], [0.014, 3.066, 10.87], [0.096, 9.36, 13.14], [9.948, 10.167, 6.113], [8.339, 5.241, 7.449], [8.464, 3.611, 5.431], [7.53, 1.527, 8.979], [1.202, 8.477, 12.336], [2.879, 7.293, 11.065], [4.038, 5.377, 13.504], [4.161, 2.634, 6.615], [5.199, 0.071, 7.764], [8.218, 5.172, 5.83], [0.951, 0.298, 6.111], [2.693, 2.35, 5.944], [10.4, 7.28, 5.831], [2.547, 5.174, 7.374], [3.906, 0.121, 8.743], [9.971, 8.957, 9.929], [8.208, 7.57, 8.731], [5.4, 6.366, 7.297], [3.919, 6.022, 5.247], [6.625, 0.3, 8.472], [1.715, 1.569, 8.272], [2.439, 1.743, 10.681], [4.995, 1.237, 6.638], [9.597, 8.398, 8.462], [3.162, 4.442, 8.702], [3.12, 7.67, 7.175], [1.366, 6.71, 5.429], [5.261, 4.361, 13.103], [3.459, 7.677, 17.363], [2.692, 9.607, 23.144], [2.693, 6.109, 23.148], [8.938, 2.68, 19.278], [4.81, 4.36, 18.977], [2.69, 2.606, 23.145], [7.56, 9.645, 17.797], [0.648, 7.749, 17.2], [4.983, 0.79, 19.095], [10.417, 6.119, 14.968], [3.68, 6.091, 19.243], [6.186, 6.081, 19.446], [4.159, 0.236, 14.624], [5.097, 4.359, 21.135], [8.646, 0.948, 17.571], [10.346, 4.365, 21.134], [3.843, 7.858, 22.72], [3.762, 9.73, 18.824], [1.03, 9.489, 19.332], [10.35, 7.857, 21.135], [6.185, 7.867, 17.524], [3.839, 0.857, 22.717], [7.618, 0.86, 21.331], [2.222, 6.032, 17.676], [1.257, 9.607, 21.615], [6.508, 6.109, 21.619], [4.808, 7.844, 18.966], [10.116, 7.856, 19.062], [10.343, 0.864, 21.132], [2.372, 4.359, 21.33], [10.383, 9.611, 23.083], [10.381, 2.612, 23.084], [8.904, 6.071, 19.242], [10.385, 6.109, 23.09], [9.958, 2.266, 14.663], [0.966, 6.172, 19.419], [9.474, 7.675, 15.687], [10.031, 4.387, 19.015], [7.622, 4.36, 21.329], [0.837, 4.388, 17.464], [0.987, 2.698, 19.488], [6.12, 0.747, 17.459], [5.093, 0.858, 21.134], [7.944, 6.108, 23.148], [5.134, 9.61, 23.092], [8.993, 9.647, 19.271], [7.507, 2.643, 17.759], [9.089, 0.859, 22.716], [3.696, 2.276, 18.731], [5.134, 6.106, 23.088], [9.093, 7.858, 22.719], [2.377, 7.858, 21.329], [3.839, 4.356, 22.719], [7.941, 2.611, 23.146], [7.624, 7.857, 21.33], [6.504, 2.61, 21.618], [7.943, 9.608, 23.145], [10.088, 0.922, 19.02], [2.502, 5.984, 15.611], [6.505, 9.608, 21.62], [0.94, 1.022, 17.542], [6.256, 9.585, 19.512], [1.254, 2.609, 21.616], [2.503, 2.262, 15.676], [9.091, 4.359, 22.718], [2.368, 0.858, 21.328], [2.03, 2.765, 17.653], [1.256, 6.11, 21.619], [6.216, 2.618, 19.44], [7.454, 6.093, 17.764], [5.099, 7.864, 21.138], [5.131, 2.608, 23.087], [1.407, 1.744, 13.937], [4.487, 6.581, 15.308], [9.5, 8.373, 13.727], [8.648, 4.328, 17.338], [8.722, 4.519, 14.568], [8.325, 9.601, 15.827], [7.915, 6.47, 15.712], [5.942, 9.073, 13.562], [3.398, 4.364, 17.498], [8.304, 0.83, 14.562], [0.77, -0.328, 14.329], [4.905, 2.864, 13.637], [7.284, 2.364, 15.598], [8.672, 7.857, 17.624], [1.645, 6.0, 13.398], [4.778, 2.087, 15.513], [6.581, 5.004, 13.764], [7.122, 7.71, 12.496], [2.125, 9.522, 17.342], [6.125, 4.391, 17.463]]}, "run_times": ["melt and quench of 2 cells with the learned potential PET-MAD, 64 runs (164 atoms): 2,636 to 8,797 s each on 4 vCPUs (AMD EPYC, Intel Xeon).", "r²SCAN relaxation, 127 runs (164 atoms): 116 to 1,249 s each on 16 vCPUs (AMD EPYC, Intel Xeon).", "HSE06 single point, 4 runs (164 atoms): 659 to 1,110 s each on 16 vCPUs (Intel Xeon)."]}